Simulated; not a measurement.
{"formula": "Sr2Mg3Ir2", "space_group": "C2/m", "property": "plasma frequency and Fermi velocity", "method": {"name": "r²SCAN", "program": "The DFT code and BoltzTraP2 26.3.1", "known_error": "In our tests on 28 metals, its plasma frequencies missed the measured ones by 13% in the median and were mostly too high, most of all in the magnets Fe and FeSn, at 1.7 and 2.6 times the measured."}, "notes": ["BoltzTraP2 interpolated the bands from 2496 irreducible k-points. The sums over the Fermi surface are at 300 K, without spin–orbit coupling. The plasma frequency is Drude's, unscreened. All electrons are taken to have one mean free path λ, which isn't calculated. Correlations that make electrons heavier are left out."], "structure": {"cell": {"a": 11.109, "b": 4.349, "c": 7.683, "beta": 116.62}, "sites": [["Sr", "4i", 0.3582, 0, 0.2156], ["Mg", "2a", 0, 0, 0], ["Mg", "4i", 0.155, 0, 0.4299], ["Ir", "4i", 0.3669, 0, 0.7994]], "relaxed_in": "r²SCAN", "starting_structure": "a calculated one from the Alexandria database"}, "values": {"plasma_frequency_eV": 3.26, "rms_fermi_velocity_1e5_m_per_s": 4.81, "resistivity_times_mean_free_path_1e-16_ohm_m2": 23.6, "lowest_plasma_frequency_eV": 2.82, "highest_plasma_frequency_eV": 3.6, "resistivity_times_mean_free_path_along_best_axis_1e-16_ohm_m2": 20.5, "resistivity_times_mean_free_path_along_worst_axis_1e-16_ohm_m2": 30.5}, "ground_state": {"method": "r²SCAN", "program": "dft", "energy_above_hull_meV_per_atom": 31, "magnetic_order": "none"}, "notes_on_the_results": {"notes": ["The plasma frequency is 3.60 eV along b, 3.31 at 15° from [101] and 2.82 at 7° from [10−1], with a root mean square of 3.26. On their own k-mesh, these sums have 0.42 states per eV and atom at the Fermi level.", "The resistivity times λ is 20.5 × 10⁻¹⁶ Ω m² along b, 21.9 at 12° from [101] and 30.5 at 11° from [10−1], with a harmonic mean of 23.6."]}, "run_times": {"this_property": ["r²SCAN single point with band energies, 8 runs (7 atoms, 288 k-points): from 10 s (bands at 320 k-points) to 22 s (bands at 1,248 k-points) on 16 vCPUs (AMD EPYC), summing to 1.8 min.", "BoltzTraP2, band interpolation and Boltzmann transport, 4 runs (7 atoms, 4 bands): from 4 s (128 irreducible k-points) to 39 s (2,496 irreducible k-points) on 4 vCPUs (AMD EPYC), summing to 55 s.", "Together these used 33 vCPU-minutes."]}}